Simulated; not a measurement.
{"formula": "LiScS2", "space_group": "R-3m", "property": "lattice thermal conductivity", "of": {"temperature_K": 600}, "method": {"name": "the phonons' Boltzmann equation with three-phonon, four-phonon and isotope scattering, and wave-like tunnelling between branches, on forces from r²SCAN", "program": "The DFT code, phono3py 4.13 and FourPhonon 1.3, with our own scripts for the force constants", "known_error": "In our tests near 300 K, some in PBEsol, crystals that were too anharmonic for this method or had imaginary modes came out at 0.3 to 4 times the measured value."}, "notes": ["The crystal is taken as perfectly ordered, and any mixing of its elements on one kind of site, as in a solid solution, would usually lower the conductivity, and greatly if their masses differ widely.", "Wavevectors q are in the reciprocal axes of the conventional cell.", "The remaining notes are on the crystal's structure and ground state.", "The gap in r²SCAN is typically 20 to 30% too narrow, by our tests."], "caution": "Some of these results are doubtful; see the notes after them.", "values": {"conductivity_W_per_m_K": null}, "structure": {"cell": {"a": 3.691, "c": 18.228}, "sites": [["Li", "3a", 0, 0, 0], ["Sc", "3b", 0, 0, 0.5], ["S", "6c", 0, 0, 0.2466]], "relaxed_in": "r²SCAN", "starting_structure": "a calculated one from the Materials Project"}, "ground_state": {"method": "r²SCAN", "program": "dft", "energy_above_hull_meV_per_atom": 0, "magnetic_order": "none"}, "notes_on_the_results": {"notes": ["The conductivity isn't settled, since at 600 K the calculated widths of its phonons are on average 20.0% of their frequencies, counting none as over 100%, and we trust this perturbation theory only up to 8%. Without four-phonon scattering, whose calculated rates are unsure once they are so high, the mean width would be 2.7%. The fitted force constants give no imaginary phonon.", "The solution itself came to 2.49 W/(m K), as a mean over directions. That and the figures below may be far off, and count as no values. In our tests, crystals that were too anharmonic mostly came out at 0.4 to 0.9 times their measured conductivities, but CuI at 4 times. The force constants were fitted to the forces in 108 randomly displaced supercells, with Born charges found by perturbation theory with r²SCAN.", "By direction, the solution came to 3.10 W/(m K) in the plane of a and b, and 1.26 along c.", "The heat capacity is 2.25 MJ/(m³ K). In displacements as large as classical thermal motion's, the cubic forces are 27% of the harmonic ones. The strongest bonds set that figure, which says little of a loosely held atom. Over all the modes, most of which carry little heat, the phonons' widths are on average 20.0% of their frequencies, and would be 2.7% without four-phonon scattering. Four-phonon collisions make 27% of the scattering of those that carry the heat.", "Half of the heat is carried by phonons below 109 cm⁻¹, and nine tenths below 291, in a spectrum that reaches 403. Half is carried by free paths of over 5.6 nm, in modes that hold 3.1% of the heat capacity. Half is carried by phonons that are faster than 3.4 km/s, and half by those that live longer than 1.7 ps. These medians follow whichever modes still carry the heat, so more scattering can raise them. Those figures are of the mean over directions. In the worst one, half of the heat is carried by modes that hold 0.41% of the heat capacity, and the carriers' velocities have a median component that way of 2.4 km/s, and their lifetimes a median of 2.7 ps. In the best, those are 2.1%, 2.7 km/s and 1.6 ps.", "By frequency, in steps of 50 cm⁻¹ from zero, the shares of the heat are 13, 29, 36, 9, 1, 5 and 7%, with 2% above 350. By branch, counted from the lowest at each wavevector, the first 6 carry 17, 38, 29, 0, 0 and 0%, and the other 6 together 14%.", "These are the 8 modes with the largest shares of the heat on this mesh of 3,249 wavevectors, each with its number of equivalent wavevectors, its frequency, speed and lifetime, and their joint share: branch 3 at q = (1/19, 0, 0), ×6, 39 cm⁻¹, 7.1 km/s, 6.7 ps, 2.7%; branch 1 at q = (1/19, 0, 1/3), ×6, 32 cm⁻¹, 3.8 km/s, 18 ps, 2.0%; branch 2 at q = (1/19, 0, 0), ×6, 24 cm⁻¹, 4.4 km/s, 10 ps, 1.6%; branch 3 at q = (0, 0, 1/3), ×2, 36 cm⁻¹, 5.8 km/s, 12 ps, 1.4%; branch 3 at q = (1/19, 1/19, 1/3), ×12, 72 cm⁻¹, 6.3 km/s, 2.6 ps, 1.3%; branch 2 at q = (0, 1/19, 1/3), ×6, 32 cm⁻¹, 3.9 km/s, 10 ps, 1.2%; branch 3 at q = (1/19, 1/19, 0), ×6, 67 cm⁻¹, 6.8 km/s, 3.9 ps, 1.2%; branch 2 at q = (1/19, 1/19, 2/3), ×12, 60 cm⁻¹, 3.5 km/s, 8.4 ps, 1.1%. The modes nearest Γ also stand for the longer waves that the mesh misses, so their shares, and those of the lowest frequencies, depend on the mesh. The four-phonon rates are sampled at random, so the lifetime and share of a mode that is scattered mostly that way can be far off.", "It would be 59% higher without four-phonon scattering, the same with one isotope of each element, and 2% higher by relaxation times. The rise without four-phonon scattering is more than those collisions' share suggests, partly since it rests on modes with little other scattering, which are sampled coarsely. Tunnelling between modes gives 13% of it, or 0.32 W/(m K), which is left out of the shares of the heat above. Our own correction for the longest sound waves, which phono3py's mesh samples poorly, gives 4% of the conductivity. In grains of 100 nm, whose walls scatter every phonon, it is 2.27 W/(m K), or 91% as much. That includes 0.32 W/(m K) of tunnelling, which was calculated again with the walls' scattering added to the modes' widths. Of the heat in those grains, tunnelling aside, half is carried below 114 cm⁻¹ and nine tenths below 298, and the lowest three branches carry 84%. With tunnelling, the conductivity within such a grain is 2.85 W/(m K) along a, 2.85 along b and 1.10 along c. Tunnelling isn't calculated again for the mean values without four-phonon scattering and with one isotope of each element, but is held at 0.32 W/(m K).", "By the fitted force constants, the lowest optical mode at Γ is 180 cm⁻¹, moving the atoms mostly perpendicular to c, with 84% of its kinetic energy on Li and 16% on Sc; and the lowest mode of the waves that double the cell, at q = (0, 0, 3/2), is 60 cm⁻¹, moving the atoms mostly perpendicular to c, with 53% of its kinetic energy on S and 47% on Sc. A mode can be low because its atoms are heavy, so these shares needn't show which atom is held most loosely.", "At 600 K its phonons are strongly damped. Heat then also shifts their frequencies, which is left out, and can change the value by a third or more.", "A separate calculation of its harmonic spectrum, by frozen waves, found no imaginary mode at its own wavevectors."]}, "run_times": {"this_property": ["Drawing of randomly displaced supercells: 1 s on 4 vCPUs (AMD EPYC).", "r²SCAN single point, 14 runs (32 atoms): from 4 s to 14 s (both of those: 18 k-points) on 16 vCPUs, summing to 2.1 min.", "r²SCAN single point, 98 runs: from 4 s (16 atoms, 3×3×3 k-mesh) to 52 s (32 atoms, 12 k-points) on 4 vCPUs, summing to 18 min.", "r²SCAN DFPT permittivity and Born charges with their ground state (4 atoms, 242 k-points, 512-point k-mesh for the density and further k-points of its own for the field's response): 21 s on 4 vCPUs (Intel Xeon Platinum 8488C).", "phono3py and FourPhonon, phonon Boltzmann transport with three-phonon scattering and randomly sampled four-phonon processes, after a fit of force constants to given forces (4 atoms, 3,249 three-phonon q-points): 2.1 min on 16 vCPUs (AMD EPYC).", "Together these used 2.4 vCPU-hours."]}}